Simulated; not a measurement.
{"molecule": "NbFCl4", "what": "The cross section and rate for the ionisation of tetrachlorofluoroniobium by electrons, with its polarisability, in the gas", "formula": "Cl4FNb", "about": "Each species is calculated as one molecule in vacuum, in its lowest form found. Molecules are chosen to fill series, and some have never been made.", "series": ["The ions of MFCl4, in the gas", "The ions of NbCl4X, in the gas", "The ions of NbF₅₋ₙClₙ, in the gas", "The ions of NbFClₙ, in the gas"], "method": {"structure": "The lowest form found of the neutral, a singlet, from starts that the learned potential OrbMol-v2 proposed. It was relaxed in ωB97X-D3(BJ), in PySCF.", "cross_section": "The binary-encounter-Bethe (BEB) model of Kim and Rudd (Phys. Rev. A 50, 3954), a formula with no fitted constant, on the binding and kinetic energies of Hartree–Fock orbitals from PySCF 2.15.1. Those are in def2-TZVP. The level with the largest share (94%) of the orbital that ωB97X-D3(BJ)'s ion lacks is moved to ωB97M-V's vertical ionisation energy, as is any that lies above that, and the others keep Hartree–Fock's energies, which are often too deep. The rates depend strongly on those levels, so they're rougher than the peak. It's the total over all the ions that a collision gives, but leaves out excitation followed by autoionisation. Orbitals of like energies are listed together. Atoms beyond Ne have that basis uncontracted, and SBKJC core potentials, after Huo and Kim (Chem. Phys. Lett. 319, 576). Ionisation from those cores is left out.", "on_G₀W₀'s_levels": "The same sum, on ωB97X-D3(BJ)'s orbitals in that basis, with their binding energies from PySCF's G₀W₀ (density-fitted, by analytic continuation), and with no level moved. Each estimates a band of the photoelectron spectrum, without spin–orbit coupling, though beyond about 20 eV a real band often breaks up into satellites. Levels that DFT puts deeper than 40 eV only keep DFT's energies, and are marked so. A level's make-up is Löwdin's, in the free atoms' orbitals.", "dipole_and_polarisability": "ωB97M-V without its VV10 term, in PySCF, with all electrons in x2c-TZVPPall and diffuse functions. The polarisability is the electronic part alone, from the dipole in small static fields."}, "checks_against_measurements": ["On 1 measured peak cross section of a transition metal's compound, BEB on Hartree–Fock's levels is off by 0.30 Å² (2.0%), but that is too few to judge. BEB on G₀W₀'s levels is off by 9.7%.", "The rates, and the cross sections away from the peak, aren't checked.", "On 23 measured first photoelectron bands of transition metals' compounds (mostly closed shells), G₀W₀ is off by a mean of 0.25 eV (2.6%) and at most 0.7 eV, which passes the limit of 5% that was set beforehand. Their deeper levels aren't checked.", "On 16 measured polarisabilities (of hydrides, halides, three metallocenes and OsO4), ωB97M-V is off by a mean of 0.31 Å³ (3.6%), which passes the limit of 6% that was set beforehand, as do its trends. It had no case like this one, so this counts as unchecked."], "vertical_ionisation_energy_eV": {"ωB97M-V": 11.48, "PBE0-D3(BJ)": 11.18, "r²SCAN-D4": 10.95, "B2GP-PLYP-D3(BJ)": 11.39, "CCSD(T)": 11.46}, "Hartree–Fock_orbitals_[binding_eV,kinetic_eV,electrons]": [[12.6, 25.3, 4, "moved to the ionisation energy"], [13.5, 23.7, 2], [13.5, 27.7, 2], [13.9, 27.4, 4], [14.8, 25.3, 4], [14.8, 29.3, 2], [15.9, 27.1, 6], [18.5, 73.5, 4], [19.4, 76.9, 2], [30.1, 16.6, 6], [30.7, 15.1, 2], [42.4, 105.2, 2], [51.7, 46.3, 6], [81.3, 31.4, 2], [715.7, 1013.4, 2]], "BEB_cross_section_Å²": {"12 eV": 0.111, "15 eV": 1.15, "20 eV": 4.8, "30 eV": 10.1, "50 eV": 14.6, "70 eV": 15.8, "100 eV": 15.5, "200 eV": 12.5, "500 eV": 7.43, "1000 eV": 4.53}, "its_peak": {"eV": 78, "Å²": 15.8}, "BEB_rate_coefficient_for_Maxwellian_electrons_m³_per_s": {"kT = 2 eV": {"value": 1.7e-16, "with_the_methods'_highest_and_lowest_ionisation_energies": [1.7e-16, 2.1e-16]}, "kT = 3 eV": {"value": 2e-15, "with_the_methods'_highest_and_lowest_ionisation_energies": [2e-15, 2.2e-15]}, "kT = 5 eV": {"value": 1.6e-14, "with_the_methods'_highest_and_lowest_ionisation_energies": [1.6e-14, 1.7e-14]}, "kT = 10 eV": {"value": 9.8e-14, "with_the_methods'_highest_and_lowest_ionisation_energies": [9.8e-14, 1e-13]}}, "on_G₀W₀'s_levels": {"G₀W₀_levels_[binding_eV,kinetic_eV,electrons,make-up]": [[11.6, 25.8, 4, "99% Cl 3p"], [12.4, 30.2, 2, "91% Cl 3p"], [12.5, 24.1, 2, "100% Cl 3p"], [12.8, 32.8, 4, "86% Cl 3p"], [13.4, 29.9, 6, "82% Cl 3p"], [14.4, 27.8, 6, "73% Cl 3p, 20% Nb 4d"], [15.8, 66.1, 4, "70% F 2p"], [16.5, 73.8, 2, "70% F 2p"], [25.3, 16.6, 6, "91% Cl 3s"], [25.9, 15.2, 2, "83% Cl 3s"], [35.8, 107.5, 2, "88% F 2s"], [45.8, 45.6, 6, "96% Nb 4p", "DFT's"], [71.1, 31.3, 2, "97% Nb 4s", "DFT's"], [674.2, 1012.9, 2, "100% F 1s", "DFT's"]], "BEB_cross_section_Å²": {"12 eV": 0.0727, "15 eV": 1.88, "20 eV": 6.31, "30 eV": 12.3, "50 eV": 17.2, "70 eV": 18.3, "100 eV": 17.8, "200 eV": 14.2, "500 eV": 8.37, "1000 eV": 5.07}, "its_peak": {"eV": 76, "Å²": 18.3}, "BEB_rate_coefficient_for_Maxwellian_electrons_m³_per_s": {"kT = 2 eV": 2.4e-16, "kT = 3 eV": 2.7e-15, "kT = 5 eV": 2.1e-14, "kT = 10 eV": 1.2e-13}, "agreement": "Its first level, at 11.63 eV, is 1% above ωB97M-V's vertical ionisation energy without its spin–orbit shift. Its peak is 16% above that on Hartree–Fock's levels, and its rate at kT = 3 eV is 36% above theirs."}, "in_ωB97M-V": {"dipole_moment_D": 0.14, "mean_polarisability_Å³": 15.3}, "atoms_in_ωB97X-D3(BJ)_Å": "Nb 0.000 0.000 0.000; F 0.636 0.229 -1.738; Cl -2.096 -0.056 -0.828; Cl -0.794 -0.285 2.144; Cl 1.204 -1.900 0.140; Cl 0.940 1.971 0.556", "run_times": ["ωB97X-D3(BJ) relaxations of a neutral species, with its vibrations, and its single points in four functionals and with spin–orbit coupling, and its ions at that structure, its Hartree–Fock orbitals and its dipole in small fields, in PySCF (6 atoms): 589 s on 8 vCPUs (AMD EPYC).", "ωB97X-D3(BJ) single points of a neutral and its cation, with the neutral's Hartree–Fock orbitals and G0W0 levels, in PySCF (6 atoms): 144 s on 4 vCPUs (AMD EPYC)."]}